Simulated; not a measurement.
{"formula": "Nd2CuO4", "space_group": "Cmce", "property": "electric field gradients and quadrupole couplings", "method": {"name": "r²SCAN+U (U = 3 eV on Cu)", "program": "our DFT code", "known_error": "In our tests on 74 crystals, none a known magnet or with a U, 83 quadrupole couplings lay typically 10% from the measured ones, but small ones can be far off, and in four salts with nearly degenerate d orbitals Fe's Mössbauer splittings were mostly 1.6 to 3 times too large."}, "notes": ["The gradients are for atoms at rest. Vzz is the tensor's principal value of largest size. A coupling is the size of eQVzz/h, for the isotope's tabulated quadrupole moment Q (Stone, IAEA, INDC(NDS)-0833, 2021). A site's number counts its element's sites in the structure's order.", "The gradients are those of the magnetic state, whose order, uneven filling of the orbitals or slight distortion can give a site a gradient or an asymmetry that the structure's symmetry forbids. Where it makes a site's atoms differ, the largest is given. An NQR line leaves out the hyperfine field of that order, which would split it.", "Any hyperfine field from the 4f moments of Nd is left out.", "The remaining notes are on the crystal's structure and ground state.", "A real form can lie above another if it is made at high pressure or temperature. DFT can also misrank two forms, as r²SCAN puts rutile above anatase, and hcp Co above bcc.", "Nd is calculated as trivalent, with its 4f electrons held in the core, so their moment and levels are left out. Its PAW file is pslibrary's, regenerated with an added f projector that was set by agreement with VASP.", "In our tests on ten oxides and oxychlorides of divalent Cu, the gap in r²SCAN with a U missed measured ones by 0.4 eV on average, and was from 1.0 too narrow to 0.4 too wide.", "r²SCAN+U can choose the wrong magnetic order, or give one to a crystal that really has none."], "caution": "Some of these results are doubtful; see the notes after them.", "structure": {"cell": {"a": 5.244, "b": 12.771, "c": 5.489}, "sites": [["Nd", "8f", 0, 0.1385, 0.4847], ["Cu", "4a", 0, 0, 0], ["O", "8e", 0.25, 0.4849, 0.25], ["O", "8f", 0, 0.1853, 0.0653]], "relaxed_in": "r²SCAN+U (U = 3 eV on Cu)", "starting_structure": "a calculated one from the Materials Project"}, "values": {"sites": {"Nd": {"Vzz_1e21_V_per_m2": null}, "Cu": {"Vzz_1e21_V_per_m2": -13.1, "asymmetry": 0.15, "Vzz_axis": "at 90° to its shortest bond (to O)", "isotope": "63Cu", "quadrupole_coupling_size_MHz": 69.6, "highest_NQR_line_MHz": 34.9}, "O1": {"Vzz_1e21_V_per_m2": 6.73, "asymmetry": 0.48, "isotope": "17O", "quadrupole_coupling_size_MHz": 4.17, "highest_NQR_line_MHz": 1.2}, "O2": {"Vzz_1e21_V_per_m2": -1.9, "asymmetry": 0.99, "isotope": "17O", "quadrupole_coupling_size_MHz": 1.18, "highest_NQR_line_MHz": 0.312}}}, "ground_state": {"method": "r²SCAN+U", "program": "our DFT code", "energy_above_hull_meV_per_atom": 43, "magnetic_order_without_4f_moments": "antiferromagnetic"}, "notes_on_the_results": {"notes": ["In 10²¹ V/m², Vzz comes out as −18.9 (asymmetry 0.16) at Nd. That isn't given as a value, since the 4f electrons are frozen as a round shell, which leaves out their own gradient.", "Among the atoms of Cu, Vzz lies along 2 different directions.", "By Löwdin's projections, Cu's d orbitals hold 9.32 electrons, and dxy + dx²−y² − (dxz + dyz)/2 − dz² is −0.59, with z along the axis of Vzz. These counts move charge from anions to cations, so they compare only between sites with like neighbours, and to about 0.03 electron. A positive imbalance makes Vzz more positive, but uneven p orbitals, which aren't counted, often outweigh it.", "Where the asymmetry is near 1, Vzz's sign and axis say little.", "The remaining notes are on the crystal's structure and ground state.", "The crystal lies 43 meV per atom above another structure of this formula, a measured one (COD 2101454) in space group I4/mmm.", "The electrons with a U may settle in several states, and this is the lowest that a search found in this cell."]}, "run_times": {"this_property": ["Our DFT code, r²SCAN+U single point with electric field gradients (14 atoms, 200 k-points, spin-polarised): 21 s on 16 vCPUs (AMD EPYC).", "Our DFT code, r²SCAN+U single point (14 atoms, 200 k-points, spin-polarised): 22 s on 16 vCPUs (AMD EPYC).", "Together these used 11 vCPU-minutes."]}}